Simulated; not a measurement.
{"property": "core-level binding energies and their shifts (XPS)", "surface": "bare TiN(100)", "species": "SiH3Cl (chlorosilane), adsorbed whole. 2 of its H are each bonded to 1 Ti of the surface; its Si is bonded to 1 N of the surface.", "structure_from": "r²SCAN+rVV10 in our DFT code relaxed it, after a search with a learned potential. It's the lowest structure found in which the adsorbate stays whole, but the search also met a lower product of a reaction. In that functional it lies at -0.86 eV from the clean slab and the free adsorbate.", "series": ["Core levels after adsorption of the chlorosilanes on bare TiN(100), changing the number of Cl", "Core levels after adsorption of SiH3Cl on the metals, nitrides and oxides that meet in selective deposition, changing the surface"], "slab": "The slab was cut from the bulk crystal, with 4 atomic layers. The lowest 2 are held at the bulk's places. Here its cell has 52 Ti, 52 N, Si, 3 H and Cl in all, on 1.16 nm², which makes 0.86 of the added species per nm².", "definition": "A binding energy is the energy that takes one electron out of that atom's core shell, with the other electrons relaxed and the nuclei held, as in the main line of an X-ray photoelectron spectrum (XPS). It counts from the Fermi level. For a shift from a gas, the clean face's work function is added. A shift is this line less the other, so that a positive one is a higher binding energy. Its initial-state part is the change in the depth of the shell's Kohn–Sham level without a hole, and its final-state part is the rest, which is negative where the hole is better screened. Satellites, multiplets and vibrations are left out.", "method": "Plane-wave PAW DFT in VASP 6.6.1, in r²SCAN, RPBE and PBEsol, all on that one structure, with a cutoff of 450 eV, real-space projectors, Gaussian smearing of 0.15 eV, a Γ-centred 3×3 mesh, and the Coulomb kernel cut off across the vacuum. The PAW files are Ti_sv, N_GW, Si_GW, H and Cl_GW. Each energy is the difference of two self-consistent total energies, with and without the hole (ΔSCF). The hole is spherical and has no spin, and the rest of the core is frozen. The runs have no spin. The electron goes to the Fermi level. Our own classical correction, for a charge and its mirror image with the calculated dipole, takes out the repulsion of the hole's periodic images. Charges are Bader's, from critic2, and count the hole's own. They're only a rough guide to a shift, since a hole makes its atom's basin swell, and the border between two atoms of one element moves easily. So a species' gain of Bader electrons overstates what the hole draws from the slab, most of all where its atom is bonded to the surface. A bond here is a distance within about 0.4 Å of the sum of two covalent radii.", "scale": "The calculation gives only differences, so each functional is made to match one measured line of each element, which no shift depends on: Si 2p3/2 at 107.1 eV in SiH4 gas (our estimate from the 107.3 eV that Ozaki et al., 2016 give for Si 2p, which we take for the doublet's centre); Cl 2p3/2 at 207.39 eV in HCl gas (as given by Beach, 1985); N 1s at 405.52 eV in NH3 gas (as given by Jana and Herbert, 2023); Ti 2p3/2 at 453.8 eV from the Fermi level in titanium (as given by the X-Ray Data Booklet).", "known_errors": "Our lab check was on faces of metals, clean and with atoms or small molecules. r²SCAN missed 19 measured shifts of the substrate's own top atoms by 0.07 eV on average, or 20% of their mean size (RPBE by 0.06 eV and PBEsol by 0.06 eV), and by 0.1 at most, and had the right sign in 15 of the 15 of 0.2 eV or more. It missed 34 binding energies by 0.20 eV on average, or 0.05% (RPBE by 0.26 eV and PBEsol by 0.27 eV), and by 0.7 at most. In a change of those from one species or surface to another it missed by 0.29 eV, or 23% of the changes' mean size. That met our own marks. It had no case like this one, with such a species on this sort of substrate, so these values' errors may be larger. The scale of Ti is set in a metallic crystal, and carries over to other materials less well. On such scales r²SCAN's binding energies of gases were off from measurements by -0.1 to +0.1 eV for Sn, -1.2 to -0.3 eV for Ti, -1.1 to -0.3 eV for Cr, +0.3 to +0.4 eV for Fe and +0.2 to +0.9 eV for Co (at most 0.3%), and no other element was tested. A distance between such a line and another element's has that error too, and shifts between like compounds should be surer. On the molecules by which we chose the PAW files, r²SCAN's shifts differed on average from those of all-electron PySCF, whose whole core relaxes, by 0.18 eV for Si (7%; 6 molecules; 0.11 eV in the final-state part alone), 0.09 eV for Cl (3%; 7 molecules; 0.03 eV in the final-state part alone), 0.04 eV for N (1%; 8 molecules; 0.02 eV in the final-state part alone) and 0.09 eV for Ti (3%; 3 molecules; 0.10 eV in the final-state part alone). In tests on Al, Cu or Ru, a line moved by 0.02 eV on average and 0.07 at most with the holes twice as far apart, at the same coverage (6 holes, in PBEsol); by 0.01 eV on average and 0.02 at most with a finer k-mesh (6 holes, in PBEsol); by 0.04 eV on average and 0.14 at most with a cutoff of 600 eV and exact projectors (6 holes, in r²SCAN). At the top of a tall species the holes' distance moved one by 0.11 eV. No thicker slab of a metal was tested. No shift of a surface species from a free molecule was checked against measurements, and such a one also has the error of the face's vacuum level. The lines are for this coverage, and include the field of the species in the other cells. In three PBEsol tests outside metals, a quarter of the coverage moved a line by 0.14 to 0.37 eV, or 14 to 27% of the species' change to the vacuum level. A line also depends on its structure: bonds 0.02 Å shorter moved one molecule's Hf 4f by 0.22 eV.", "substrate": {"about": "Its own lines are of a hole in a supercell of 128 atoms of the bulk crystal, at the slab's calculated lattice. The scales' crystals have lattices of their own, so even a pure metal's line can differ a little from the one that sets its scale.", "binding_energy_eV": {"Ti 2p3/2": {"r²SCAN": 454.73, "RPBE": 454.75, "PBEsol": 454.76}, "N 1s": {"r²SCAN": 397.22, "RPBE": 397.22, "PBEsol": 397.43}}, "clean_face's_work_function_eV": {"r²SCAN": 2.71, "RPBE": 2.63, "PBEsol": 2.91}, "work_function_with_the_species_in_r²SCAN_eV": 3.88}, "lines": [{"line": "Si 2p3/2", "atom": "Si1", "which_is": "Si in SiH3Cl, bonded to 3 H and Cl, and to N of the surface", "atoms_like_it_with_itself": 1, "bond_lengths_ang": {"H": [1.49, 1.54, 1.54], "Cl": [2.17], "surface N": [1.97]}, "height_over_the_clean_face's_outermost_heavy_atom_ang": 2.0, "binding_energy_eV": {"r²SCAN": 102.06, "RPBE": 101.93, "PBEsol": 101.85}, "shifts": [{"from": "free SiH3Cl's Si bonded to 3 H and Cl", "eV": {"r²SCAN": -3.28, "RPBE": -3.41, "PBEsol": -3.24}, "initial-state_part_in_r²SCAN_eV": -0.39, "final-state_part_in_r²SCAN_eV": -2.89}], "in_r²SCAN": {"bader_charge_without_and_with_the_hole_e": [2.72, 1.7], "species'_gain_of_bader_electrons_with_the_hole": 0.79, "correction_for_the_hole's_images_already_included_eV": -0.02}}, {"line": "Cl 2p3/2", "atom": "Cl2", "which_is": "Cl in SiH3Cl, bonded to Si", "atoms_like_it_with_itself": 1, "bond_lengths_ang": {"Si": [2.17]}, "height_over_the_clean_face's_outermost_heavy_atom_ang": 4.0, "doubt": "With a hole in every cell the work function is under 2 eV, so the species probably draws too many electrons. In one such test, putting the holes twice as far apart cut those by 30%, and the line by 0.11 eV. The hole draws much of an electron from the slab, although it lies over 4 Å above the surface. That state may be weak in a spectrum, whose main line would then lie higher.", "binding_energy_eV": {"r²SCAN": 199.33, "RPBE": 199.3, "PBEsol": 199.2}, "shifts": [{"from": "free SiH3Cl's Cl bonded to Si", "eV": {"r²SCAN": -4.23, "RPBE": -4.29, "PBEsol": -4.17}, "initial-state_part_in_r²SCAN_eV": -2.15, "final-state_part_in_r²SCAN_eV": -2.08}], "in_r²SCAN": {"bader_charge_without_and_with_the_hole_e": [-0.78, -0.04], "species'_gain_of_bader_electrons_with_the_hole": 0.41, "correction_for_the_hole's_images_already_included_eV": -0.23}}, {"line": "N 1s", "atom": "N3", "which_is": "surface N bonded to 5 Ti, and to Si of the species", "atoms_like_it_with_itself": 1, "bond_lengths_ang": {"Ti": [2.17, 2.17, 2.19, 2.19, 2.2], "species Si": [1.97]}, "height_over_the_clean_face's_outermost_heavy_atom_ang": 0.1, "binding_energy_eV": {"r²SCAN": 397.25, "RPBE": 397.24, "PBEsol": 397.44}, "shifts": [{"from": "the substrate's own line", "eV": {"r²SCAN": 0.03, "RPBE": 0.02, "PBEsol": 0.0}, "initial-state_part_in_r²SCAN_eV": -0.04, "final-state_part_in_r²SCAN_eV": 0.07}], "in_r²SCAN": {"bader_charge_without_and_with_the_hole_e": [-1.94, -1.59], "correction_for_the_hole's_images_already_included_eV": 0.0}}, {"line": "Ti 2p3/2", "atom": "Ti4", "which_is": "surface Ti bonded to H and 5 N", "atoms_like_it_with_itself": 2, "bond_lengths_ang": {"H": [1.96], "N": [2.05, 2.07, 2.12, 2.15, 2.17]}, "height_over_the_clean_face's_outermost_heavy_atom_ang": -0.1, "binding_energy_eV": {"r²SCAN": 454.72, "RPBE": 454.73, "PBEsol": 454.73}, "shifts": [{"from": "the substrate's own line", "eV": {"r²SCAN": -0.01, "RPBE": -0.02, "PBEsol": -0.03}, "initial-state_part_in_r²SCAN_eV": 0.04, "final-state_part_in_r²SCAN_eV": -0.05}], "in_r²SCAN": {"bader_charge_without_and_with_the_hole_e": [1.79, 1.42], "correction_for_the_hole's_images_already_included_eV": 0.0}}], "agreement_of_the_functionals": {"shifts_whose_sign_they_agree_on": 2, "shifts_whose_sign_they_disagree_on": 0, "other_shifts_within_0.1_eV_of_zero_in_one_or_more": 2, "their_mean_span": "0.09 eV, or 5% of the shifts' mean size"}, "clean_face's_top_atoms'_binding_energies_in_r²SCAN_eV": ["N bonded to 5 Ti, 0.0 Å deep: 396.83", "Ti bonded to 5 N, 0.2 Å deep: 454.80", "N bonded to 6 Ti, 2.2 Å deep: 397.44", "Ti bonded to 6 N, 2.2 Å deep: 454.55"], "structure": {"about": "In Å, with z along the outward normal. The atoms with lines are numbered, and the rest of the species and the slab's nearest atoms follow.", "cell_ang": [[10.77, 0.0, 0.0], [0.0, 10.77, 0.0], [0.0, 0.0, 21.0]], "atoms": ["Si1 0.00 0.00 0.00", "Cl2 0.61 -0.41 2.04", "N3 -0.43 0.29 -1.91", "Ti4 -0.03 -1.84 -2.10", "H -1.19 0.80 0.40", "H 1.34 0.72 -0.17", "H -0.16 -1.52 -0.17", "Ti 1.69 0.73 -2.10", "N -0.02 -1.78 -4.15", "N 0.39 -3.86 -2.00", "N -2.11 -2.20 -2.01", "N 2.06 -1.37 -2.02", "Ti -0.42 0.28 -4.09", "Ti -2.57 -0.12 -2.14", "Ti -0.86 2.43 -2.14", "N 1.22 2.80 -2.01", "Ti 0.39 -3.83 -4.15", "Ti -2.08 -2.18 -4.14", "Ti 2.03 -1.35 -4.13", "Ti -1.69 -4.28 -2.14", "Ti 2.47 -3.43 -2.14", "N -2.93 1.95 -2.00", "N 3.72 1.13 -2.00", "N -2.50 -0.12 -4.13", "N -0.85 2.36 -4.13", "N 1.64 0.71 -4.15", "N -1.68 -4.26 -4.14", "N 2.46 -3.43 -4.13"]}, "run_times": ["the ground state of a slab in VASP, in PBEsol and then RPBE and then r²SCAN (109 atoms): 3,488 s on 16 vCPUs (AMD EPYC).", "a core hole of a slab in VASP, in PBEsol and then RPBE and then r²SCAN, 4 runs (109 atoms): 3,002 to 3,820 s each on 16 vCPUs (AMD EPYC, Intel Xeon)."]}